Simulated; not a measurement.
{"formula": "CaBiO2(NO3)", "space_group": "Imm2", "property": "refractive index and optical absorption", "method": {"name": "r²SCAN+rVV10 by independent particles, moved to HSE06's gap, without excitons, local fields, phonons or spin–orbit coupling", "program": "dft", "known_error": "In our tests on 54 crystals with direct gaps over 1.2 eV, it missed the refractive index measured below the gap by 3% on average, while Abbe numbers were about a quarter too high, and absorption near the edge was often only half the measured."}, "notes": ["Local fields would lower the index and the absorption most for light polarised perpendicular to its layers. In our tests on four layered semiconductors, that index less the one within the layers was 0.2 to 0.6 too high, so a large birefringence may be half the real one, and a small one many times too small or of the wrong sign. If p, d or f levels of Bi form a band edge, spin–orbit coupling mixes them, which can brighten a weak or forbidden transition, though not one that parity forbids, and can shrink the spread between polarisations.", "The onsets share the error of HSE06's gap. In our tests on 56 compounds of Tl, Pb or Bi, HSE06 without spin–orbit coupling missed the measured gap by 0.5 eV on average, and was usually too wide.", "Coordinates of k are in the reciprocal axes of the conventional cell.", "The remaining notes are on the crystal's structure and ground state.", "Without spin–orbit coupling, a wide gap in r²SCAN+rVV10 of an oxide of Bi is typically within about 10% of the measured edge of absorption.", "With spin–orbit coupling a gap in r²SCAN+rVV10 is usually too narrow, so it needn't be nearer the real one than the gap without."], "caution": "Some of these results are doubtful; see the notes after them.", "structure": {"cell": {"a": 3.641, "b": 4.434, "c": 14.381}, "sites": [["Ca", "2a", 0, 0, 0], ["Bi", "2a", 0, 0, 0.3545], ["N", "2a", 0, 0, 0.6715], ["O", "2a", 0, 0, 0.5828], ["O", "2b", 0, 0.5, 0.4095], ["O", "2b", 0, 0.5, 0.9381], ["O", "4d", 0, 0.2426, 0.7134]], "relaxed_in": "r²SCAN+rVV10", "starting_structure": "a calculated one from the Alexandria database"}, "values": {"refractive_index_at_long_wavelengths": 1.95, "electronic_permittivity": 3.8, "refractive_index_at_589_nm": 2.01, "refractive_index_at_589_nm_by_polarisation": {"along a": 1.9, "along b": 2.13, "along c": 2.01}, "birefringence_at_long_wavelengths": 0.202, "birefringence_at_589_nm": 0.231, "abbe_number": 20, "onset_of_direct_absorption_at_1_per_μm_eV": 3.81, "onset_above_band_gap_eV": 0.12, "onset_of_direct_absorption_at_10_per_μm_eV": 4.05, "direct_absorption_at_589_nm_per_μm": 0, "efficiency_of_an_ideal_solar_cell_0.5_μm_thick_by_direct_absorption_percent": 0.2}, "ground_state": {"method": "r²SCAN+rVV10", "program": "dft", "energy_above_hull_meV_per_atom": 119, "magnetic_order": "none"}, "notes_on_the_results": {"notes": ["Every transition is moved up by 0.95 eV, which makes the least direct gap 3.81 eV, as in HSE06. The band gap in HSE06 is 3.70 eV, and without phonons nothing is absorbed between the two.", "The transition across r²SCAN+rVV10's least direct gap, at a point near k = (0.33, 0, 1), is weak: its Kane energy 2|p|²/m is 0.93 eV, as a mean over polarisations (0.61 along a, 0.00 along b and 2.2 along c). The first transition at that point whose mean Kane energy is 1 eV or more lies 1.34 eV higher.", "Some polarisation reaches 1 per μm at 3.81 eV, and at 4.00 eV all of them do, a spread of 0.19 eV. By axis, it is first reached at 3.82 eV along a, 4.00 eV along b and 3.81 eV along c.", "Up to 11 eV, the mean ε₂, smoothed by 0.1 eV, has peaks of 3.2 at 4.7 eV, 5.2 at 6.9 eV, 4.0 at 7.4 eV and 4.3 at 8.0 eV.", "Spin–orbit coupling, which is left out, narrows the least direct gap by 0.15 eV, and may move the onsets by as much."]}, "run_times": {"this_property": ["HSE06 single point with band energies (8 atoms, 100 k-points, bands at 7 k-points): 18 s on 16 vCPUs (AMD EPYC).", "r²SCAN+rVV10 single point with independent-particle optics (8 atoms, 128 k-points, 64-point k-mesh for the optics, 61 bands, k·p interpolation between the k-points): 29 s on 4 vCPUs (AMD EPYC).", "r²SCAN+rVV10 single point with independent-particle optics (8 atoms, 128 k-points, 1 k-point for the optics, 19 empty bands): 25 s on 4 vCPUs (AMD EPYC).", "Together these used 8.4 vCPU-minutes."]}}